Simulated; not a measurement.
{"formula": "Ti5VC3", "space_group": "Cmmm", "property": "magnetic ground state among collinear orders", "method": {"name": "r²SCAN", "program": "dft", "known_error": "On metals of V to Ni other than oxides and halides in our tests, it told rightly whether a magnet has a net moment or is an antiferromagnet in 82 of 96, made strong magnets' net moments 14% too large on average, and gave moments to 13 of 22 that have no magnetic order. Its competing phases and elements may have used any of our builds. Put on one zero, their energies agreed within 0.13 meV per atom in nine of ten, but about one magnetic run in fifty ended in another state."}, "notes": ["The moments are spins alone, and a site's is that within a sphere whose radius is about 0.4 of its atom's shortest bond.", "Plain r²SCAN's moments in the antiferromagnetic metals that we tested were about right where the measured ones are large, but 1 to 2 μB too high where those are about 2 μB or less. Plain r²SCAN also gives moments, small or large, to many metals that have no magnetic order."], "caution": "Some of these results are doubtful; see the notes after them.", "values": {"magnetic_order": "antiferromagnetic", "kind_of_order_is_decided_in_this_method": false, "net_moment_μB_per_formula_unit": 0.0, "site_moments_μB": {"V": [0.33, -0.33]}, "list_of_orders": [{"order": "the ground state's order (spins opposed in all of the V–V pairs at 3.10 Å, none at 4.09 Å, all at 7.11 Å and half at 7.26 Å)", "energy_meV_per_magnetic_atom": -2.5}, {"order": "no moments", "energy_meV_per_magnetic_atom": 0}]}, "structure": {"cell": {"a": 7.111, "b": 20.841, "c": 3.098}, "sites": [["Ti", "4g", 0.2973, 0, 0], ["Ti", "4j", 0, 0.0676, 0.5], ["Ti", "4j", 0, 0.2683, 0.5], ["Ti", "8p", 0.2023, 0.1649, 0], ["V", "4j", 0, 0.402, 0.5], ["C", "2a", 0, 0, 0], ["C", "2c", 0.5, 0, 0.5], ["C", "4i", 0, 0.3379, 0], ["C", "4j", 0, 0.168, 0.5]], "relaxed_in": "r²SCAN", "starting_structure": "a calculated one from the Alexandria database"}, "ground_state": {"method": "r²SCAN", "program": "dft", "energy_above_hull_meV_per_atom": 58}, "notes_on_the_results": {"notes": ["By their coarse meshes of k-points, the list's energies can be several meV off.", "The magnetic order is undecided, since the lowest states are too close to rank with confidence. The values are for one of them. Spins are opposed in all of the V–V pairs at 3.10 Å and in none at 4.09 Å. The spins form alternating (111) layers, 2.8 Å apart. Only some starts reach its moments, and DFT often gives such a metal moments that the real one lacks, so this one's may not be real.", "This is the lowest state found from 15 collinear starts. The list's distances and energies, per V, are from rougher runs with fewer k-points, on the structure relaxed from parallel spins. With the two compared states relaxed and with the full k-points, this state lies 3.1 meV per V below the state without moments."]}}